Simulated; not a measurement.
{"formula": "Rb2NaGaF6", "space_group": "Fm-3m", "property": "phonon spectrum", "method": {"name": "harmonic phonons by finite displacements in r²SCAN", "program": "The DFT code for the forces and phonopy 4.13 for the interpolation, with our own scripts for the force constants and sums", "known_error": "In our tests of r²SCAN on insulators without moments, the highest optical frequency at Γ, without any longitudinal shift, was typically 1.3% from the measured one (91 crystals) and the entropy at 298 K 1.2% (62), with nine in ten within about 6 and 4%, but one soft polar mode was 30% too low."}, "notes": ["The force constants are from frozen waves at 8 distinct wavevectors, on a superlattice that is at least 23 Å across.", "The LO–TO splitting is from Born charges and ε∞ found by perturbation theory with r²SCAN.", "The sums over the modes are given whether or not the crystal survives to each temperature, and leave out anharmonicity and thermal expansion.", "An instability between the calculated wavevectors could be missed, as could a weak one to a uniform strain.", "The Debye temperature is that of a Debye spectrum with the same mean frequency, and can lie far from the usual one, which rests on the sound waves.", "The dispersion's lines are in the reciprocal axes of the conventional cell, and run from Γ up to the wave that doubles the primitive cell. At ζ = 0 the longitudinal modes have their shift for that direction.", "The remaining notes are on the crystal's structure and ground state.", "The gap of a halide in r²SCAN is typically 25 to 35% too narrow, by our tests."], "values": {"has_imaginary_modes": false, "highest_frequency_cm-1": 531, "optical_frequencies_at_gamma_cm-1": [96, 96, 96, 102, 102, 102, 115, 115, 115, 190, 190, 190, 211, 211, 211, 275, 275, 275, 283, 283, 283, 365, 365, 475, 475, 475, 531], "frequencies_at_zone_boundary_cm-1": {"L": [68, 68, 82, 82, 93, 97, 115, 121, 121, 123, 123, 135, 184, 202, 202, 209, 209, 211, 268, 268, 280, 280, 300, 318, 381, 381, 464, 464, 524, 530], "X": [80, 80, 82, 84, 84, 104, 104, 106, 115, 127, 136, 136, 192, 192, 198, 198, 212, 212, 261, 261, 294, 294, 295, 338, 364, 425, 474, 474, 482, 525]}, "dispersion_cm-1": {"(ζ, 0, 0)": {"ζ = 0": [0, 0, 0, 96, 96, 96, 102, 102, 102, 115, 115, 132, 190, 190, 190, 211, 211, 242, 275, 275, 275, 283, 283, 324, 365, 365, 475, 475, 524, 531], "ζ = 1/2": [49, 49, 78, 90, 93, 93, 104, 110, 110, 120, 120, 146, 193, 193, 194, 211, 211, 212, 267, 267, 285, 290, 290, 328, 364, 390, 474, 474, 509, 529], "ζ = 1": [80, 80, 82, 84, 84, 104, 104, 106, 115, 127, 136, 136, 192, 192, 198, 198, 212, 212, 261, 261, 294, 294, 295, 338, 364, 425, 474, 474, 482, 525]}, "(ζ, ζ, 0)": {"ζ = 0": [0, 0, 0, 96, 96, 96, 102, 102, 102, 115, 115, 132, 190, 190, 190, 211, 211, 242, 275, 275, 275, 283, 283, 324, 365, 365, 475, 475, 524, 531], "ζ = 1/2": [63, 67, 85, 89, 92, 97, 112, 115, 118, 123, 125, 133, 187, 196, 198, 207, 211, 216, 268, 270, 273, 280, 310, 321, 381, 381, 464, 476, 513, 529], "ζ = 1": [80, 80, 82, 84, 84, 104, 104, 106, 115, 127, 136, 136, 192, 192, 198, 198, 212, 212, 261, 261, 294, 294, 295, 338, 364, 425, 474, 474, 482, 525]}, "(ζ, ζ, ζ)": {"ζ = 0": [0, 0, 0, 96, 96, 96, 102, 102, 102, 115, 115, 132, 190, 190, 190, 211, 211, 242, 275, 275, 275, 283, 283, 324, 365, 365, 475, 475, 524, 531], "ζ = 1/4": [43, 43, 72, 92, 92, 93, 108, 112, 112, 119, 119, 128, 187, 196, 196, 211, 211, 229, 271, 271, 282, 282, 287, 323, 372, 372, 470, 470, 524, 531], "ζ = 1/2": [68, 68, 82, 82, 93, 97, 115, 121, 121, 123, 123, 135, 184, 202, 202, 209, 209, 211, 268, 268, 280, 280, 300, 318, 381, 381, 464, 464, 524, 530]}}, "density_of_states": {"bin_width_cm-1": 40, "percent_of_modes": [1, 6, 23, 10, 10, 10, 10, 7, 3, 6, 1, 7, 3, 4]}, "mean_frequency_cm-1": 230, "mean_frequency_by_element_cm-1": {"Rb": 92, "Na": 209, "Ga": 259, "F": 274}, "debye_temperature_of_the_mean_frequency_K": 441, "widest_gap_cm-1": 39, "branch_groups": [{"branches": 12, "range_cm-1": [0, 146], "kinetic_energy_percent": {"Rb": 49, "F": 38, "Ga": 11}}, {"branches": 6, "range_cm-1": [183, 242], "kinetic_energy_percent": {"F": 56, "Na": 42}}, {"branches": 6, "range_cm-1": [261, 338], "kinetic_energy_percent": {"F": 80, "Ga": 16}}, {"branches": 2, "range_cm-1": [364, 425], "kinetic_energy_percent": {"F": 99}}, {"branches": 4, "range_cm-1": [464, 531], "kinetic_energy_percent": {"F": 82, "Ga": 18}}], "zero_point_energy_meV_per_atom": 42.7, "vibrational_free_energy_meV_per_atom": {"50 K": 42, "100 K": 39, "200 K": 24, "298 K": -1, "600 K": -119, "1000 K": -333}, "vibrational_entropy_J_per_K_mol_atoms": {"50 K": 2.7, "100 K": 9.1, "200 K": 20.3, "298 K": 28.6, "600 K": 44.9, "1000 K": 57.4}, "isochoric_heat_capacity_J_per_K_mol_atoms": {"50 K": 5.8, "100 K": 12.7, "200 K": 19.4, "298 K": 22.0, "600 K": 24.1, "1000 K": 24.6}, "isochoric_specific_heat_at_298_K_J_per_g_K": 0.583, "mean_on_site_force_constant_N_per_m": {"Rb": 47, "Na": 62, "Ga": 371, "F": 105}, "rms_displacement_along_one_axis_at_298_K_Å": {"Rb": 0.113, "Na": 0.104, "Ga": 0.083, "F": 0.118}, "rms_displacement_along_one_axis_at_0_K_Å": {"Rb": 0.048, "Na": 0.062, "Ga": 0.038, "F": 0.066}}, "structure": {"cell": {"a": 8.378}, "sites": [["Rb", "8c", 0.25, 0.25, 0.25], ["Na", "4a", 0, 0, 0], ["Ga", "4b", 0.5, 0.5, 0.5], ["F", "24e", 0.2728, 0, 0]], "relaxed_in": "r²SCAN", "starting_structure": "a calculated one from the Materials Project"}, "ground_state": {"method": "r²SCAN", "program": "dft", "energy_above_hull_meV_per_atom": 0, "magnetic_order": "none"}, "notes_on_the_results": {"notes": ["The optical frequencies at Γ are without the shift of the longitudinal modes, which takes none above the highest.", "The zone's boundary is listed only where a wave doubles the cell. The softest mode there has 63% of its kinetic energy on Rb, 21% on F and 16% on Ga, and moves the atoms mostly across the wavevector. Rb moves furthest."]}, "run_times": {"this_property": ["r²SCAN single point, 13 runs: from 7 s (10 atoms, 4×4×4 k-mesh) to 31 s (20 atoms, 32 k-points) on 4 vCPUs (Intel Xeon), summing to 5.0 min.", "r²SCAN single point, 25 runs (40 atoms, 16 k-points): 6 to 42 s each on 16 vCPUs, summing to 6.1 min.", "r²SCAN DFPT permittivity and Born charges with their ground state (10 atoms, 4×4×4 k-mesh, further k-points of its own for the field's response): 19 s on 4 vCPUs (Intel Xeon).", "phonopy, phonon spectrum and thermal properties from given force constants (10 atoms): 3 s on 4 vCPUs (Intel Xeon).", "phonopy, phonon density of states from given force constants (10 atoms): 3 s on 4 vCPUs (Intel Xeon).", "phonopy, phonon dispersion from given force constants (10 atoms): 2 s on 4 vCPUs (Intel Xeon).", "Together these used 2.0 vCPU-hours."]}}